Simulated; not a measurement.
{"step": "Mo(N(CH3)2)4* → Mo(CH3NCH2)(N(CH3)2)3* + H*", "face": "β-Mo₂N(001)", "about": "Part of a network of reactions for the thermal atomic layer deposition of Mo2N on itself. The slab was cut from the crystal at rev-vdW-DF2's lattice (a = 4.244, c = 7.987 Å), and is 10.3 Å thick, with its lowest 67% of atoms held and Mo and N outermost. In rev-vdW-DF2 it had the lowest surface energy of 12 endings with the film's own formula, of 8 low-index faces that aren't polar, each in its smallest cell. In rev-vdW-DF2's tests of this slab with Cl, CO and an adatom, a finer k-mesh than the energies' moved an energy of adsorption by up to 0.03 eV (1.3%), a wider cell (where the site was the same) by 0.01 eV (0.4%), and more held layers by 0.01 eV (0.6%), where the percentages are of those energies' mean size. In rev-vdW-DF2 3.5% of the bulk crystal's phonon modes are imaginary, down to 125i cm⁻¹, so it may distort, though this slab didn't. By that functional's static energies this ending would take up more N wherever the film is stable, so a lone fragment here binds to a face that would probably be partly covered. Vibrations are taken on a rigid slab, so by the reduced mass the stretch of a bond to one of its N, other than H's, can be a quarter or more too low. The film is taken to be this form of the crystal, though it may grow in another, or be amorphous.", "method": "Plane-wave PAW DFT in our DFT code. rev-vdW-DF2 made the structures and vibrations, from starts that learned potentials proposed, and r²SCAN+rVV10, optB88-vdW and RPBE are single points on those structures. optB88-vdW is close kin to rev-vdW-DF2, so their agreement shows little, and RPBE has no dispersion, so it binds large fragments too weakly. A star marks what is adsorbed. Each fragment is alone in its cell on a clean face, where a film that grows is crowded and rough. Energies are electronic, with no zero-point energy unless they say so. The slab is Mo108N54, with its lowest 108 atoms held, in a cell of 1.62 nm² by 30 Å, with a dipole correction. Its k-mesh is 2×2 shifted for structures and 2×2 shifted for energies, which are extrapolated from a Gaussian smearing of 0.2 eV. Each energy had a search for lower electronic states. rev-vdW-DF2's also tested for a magnet, and the other methods have spin only where it found one. Wavenumbers are with the slab held still, so by the reduced mass the stretch of a bond to one of its atoms is too low, by up to about half where that atom is much the lighter. Reactants and products are each at their lowest found, and apart, from runs that aren't among those timed here. For a metal complex that any cycle doses, a whole silane, H2, O2, O3 and N2O, that is only among the forms in which it lands from the gas. Free molecules and solids were relaxed in rev-vdW-DF2 too, in cells and meshes of their own, and each method has one cutoff for them and the slab. Atoms count as bonded within 1.22 times the sum of their covalent radii plus 0.1 Å, and hollows of different stacking aren't told apart.", "search": "The learned potential PET-MAD began 18 scans and 40 guesses with the bonds half made, and refined the lowest, which it also tried at 24 other places. Another learned potential climbed from 32 copies of the lowest tops. DFT tried 4 of the lowest paths, and a lower one may exist. Moves between sites and conformers are taken to be faster than the step. One calculator jumped between all these structures, which is the likely cause of any warning on its trajectory's energy.", "known_errors": ["Against 15 barriers of small molecules on Ru, Rh, Ir and NiAl, derived from measurements (three are those of functionals that match molecular beams, one of them RPBE), the mean absolute error was 0.41 eV (46% of the mean size) in rev-vdW-DF2, 0.50 (55%) in r²SCAN+rVV10, 0.35 (39%) in optB88-vdW and 0.16 (18%) in RPBE. On average rev-vdW-DF2 put the 7 from the gas 0.56 eV (77%) too low, the 5 splittings on the surface 0.29 eV (31%) too low and the 3 recombinations 0.28 eV (22%) too high. In rev-vdW-DF2, 29 differences between them of over 0.2 eV (0.87 on average) were 58% off, and 86% had the right sign. So rev-vdW-DF2 missed our pass mark (0.2 eV and 25%, with differences under 50% off and 85% right in sign). RPBE met it. Trends between faces are barely tested. No measured case had a halogen, a precursor or a large ligand, or was on Mo or a silicide.", "In all 26 whole reactions that were checked against tabulated enthalpies (of metal halides, carbonyls and RuO₄), all four methods put the way from the gaseous precursor to the film too far uphill, by a mean 1.6 to 1.9 eV a molecule (47% to 57% of the mean size). Their spread doesn't show this error, and how it's shared among the steps is unknown.", "A random 162 steps were searched again on PET-MAD alone, about three times as hard and from another seed. In rev-vdW-DF2 its top was over 0.1 eV lower (about 14% of a typical barrier) in 24, and that much higher in 11. Only 10 of the lower ones were converged saddles that lead to the products, and those were at most 0.5 eV lower.", "As a test of the program alone, VASP made r²SCAN+rVV10 single points on the same structures for 1099 steps of smaller fragments without spin. Its barriers differed from our DFT code's by a mean 0.004 eV (0.6% of their mean size), and by at most 0.03."], "outcome": "The top is a saddle that was converged on DFT's forces, with a negative curvature along its mode. DFT relaxations from its two sides gave the structures before and after it. Those could stop at 0.05 eV/Å, so either may be a shelf and no true minimum.", "top_above_the_reactants_eV": {"rev-vdW-DF2": 0.6, "r²SCAN+rVV10": 0.69, "optB88-vdW": 0.66, "RPBE": 0.73, "range": "0.13 eV, 19% of their mean size (0.09 eV without RPBE)"}, "top_above_the_free_molecule_eV": {"rev-vdW-DF2": -3.42, "r²SCAN+rVV10": -4.18, "optB88-vdW": -3.45, "RPBE": 0.26, "range": "4.44 eV, 157% of their mean size (0.76 eV without RPBE)", "signs": "differ, but only by RPBE's"}, "reaction_energy_eV": {"rev-vdW-DF2": -0.61, "r²SCAN+rVV10": -0.27, "optB88-vdW": -0.44, "RPBE": -0.24, "range": "0.37 eV, 95% of their mean size (0.34 eV without RPBE)", "signs": "agree"}, "rates": {"about": "By transition-state theory, at kT/h over the highest in free energy of the top and the two sides, with no tunnelling, diffusion or count of equivalent paths. Where two fragments meet, a constant is per site, and is to be multiplied by both coverages. The adsorbate's atoms vibrate harmonically on a rigid slab, with imaginary modes and those under 50 cm⁻¹ raised to that, which understates the entropy of what is loosely bound.", "°C": [200, 300, 400], "forward": {"rev-vdW-DF2_zero_point_change_to_the_top_eV": -0.15, "rev-vdW-DF2_prefactor_over_the_top_at_300_°C_per_s": "2.1e+12", "log10_rate_constant_per_s": {"rev-vdW-DF2": [7.4, 8.3, 9.0], "r²SCAN+rVV10": [6.5, 7.6, 8.3], "optB88-vdW": [6.8, 7.8, 8.5], "RPBE": [6.1, 7.3, 8.1], "range": [1.3, 1.0, 0.9], "range_without_RPBE": [0.9, 0.7, 0.7]}}, "backward": {"rev-vdW-DF2_zero_point_change_to_the_top_eV": 0.09, "rev-vdW-DF2_prefactor_over_the_top_at_300_°C_per_s": "6.8e+12", "log10_rate_constant_per_s": {"rev-vdW-DF2": [-1.1, 1.4, 3.1], "r²SCAN+rVV10": [1.6, 3.6, 5.0], "optB88-vdW": [0.1, 2.3, 3.9], "RPBE": [1.6, 3.6, 5.0], "range": [2.7, 2.2, 1.9], "range_without_RPBE": [2.7, 2.2, 1.9]}}, "from_the_gas": {"about": "Of an ideal gas that is trapped at every collision, and then either leaves or takes this step, on 15 sites a nm².", "collisions_per_site_and_s_at_10_Pa": [4900.0, 4400.0, 4100.0], "log10_chance_per_collision": {"rev-vdW-DF2": [0.0, 0.0, 0.0], "r²SCAN+rVV10": [0.0, 0.0, 0.0], "optB88-vdW": [0.0, 0.0, 0.0], "RPBE": [-12.2, -11.8, -11.5], "range": [12.2, 11.8, 11.5], "range_without_RPBE": [0.0, 0.0, 0.0]}}}, "in_rev-vdW-DF2": {"apart": {"Mo(N(CH3)2)4*": "Mo to 4 Mo; N to 1 Mo (×3)", "Mo(CH3NCH2)(N(CH3)2)3*": "Mo to 4 Mo and 1 N; C to 1 Mo; H to 1 Mo; N to 1 Mo (×3)", "H*": "H to 4 Mo"}, "along_the_path": {"before": {"eV_against_the_top_on_the_structures_mesh": -0.6, "parting_C7–H10_Å": 1.13, "bonded": "Mo to 4 Mo; N to 1 Mo (×3)"}, "top": {"eV_against_the_top_on_the_structures_mesh": 0.0, "parting_C7–H10_Å": 1.57, "bonded": "Mo to 3 Mo; N to 1 Mo (×3); C to 1 Mo; H to 2 Mo"}, "after": {"eV_against_the_top_on_the_structures_mesh": -0.8, "parting_C7–H10_Å": 2.61, "bonded": "Mo to 3 Mo; N to 1 Mo (×3); C to 1 Mo; H to 5 Mo"}}, "at_the_top": {"bonds_to_the_slab_Å": {"Mo1–Mo(s)": [2.67, 3.0, 3.01], "N6–Mo(s)": [2.17], "C7–Mo(s)": [2.42], "H10–Mo(s)": [1.82, 2.16], "N24–Mo(s)": [2.17], "N33–Mo(s)": [2.19]}, "own_bonds_Å": {"Mo1–N6": 2.19, "C2–N6": 1.46, "N6–C7": 1.46, "Mo1–N15": 2.04, "C11–N15": 1.45, "N15–C16": 1.45, "Mo1–N24": 2.18, "C20–N24": 1.47, "N24–C25": 1.47, "Mo1–N33": 2.24, "C29–N33": 1.47, "N33–C34": 1.47}, "bader_charge_e": -0.92, "bader_charges_e": {"Mo1": 1.31, "C2": 0.28, "N6": -1.05, "C7": 0.1, "C11": 0.34, "N15": -1.04, "C16": 0.35, "C20": 0.3, "N24": -1.09, "C25": 0.31, "C29": 0.31, "N33": -1.09, "C34": 0.31}, "work_function_eV": {"clean": 4.16, "with_it": 3.39}, "d_band_centre_of_the_bonded_atoms_when_clean_eV": -0.32, "moment_of_the_cell_μB": 0.91, "largest_move_of_a_slab_atom_Å": 0.2, "wavenumbers_cm-1": "980i 60 67 86 99 108 122 134 143 157 165 177 184 191 205 218 239 256 267 275 277 283 287 301 308 319 339 348 355 362 368 422 459 465 491 504 507 531 534 666 832 882 891 897 928 946 997 1000 1031 1042 1049 1053 1056 1070 1077 1088 1092 1104 1110 1111 1136 1173 1176 1185 1211 1340 1359 1364 1380 1386 1387 1395 1399 1403 1408 1410 1413 1414 1421 1426 1431 1436 1439 1443 1451 1453 1458 1566 2646 2787 2824 2830 2841 2856 2857 2865 2867 2880 2910 2922 2923 2928 2932 2935 2945 2969 2982 3021 3065 3087 3138", "structure_Å": "Mo1 0.00 0.00 1.96; C2 -2.87 1.12 2.36; H3 -3.88 1.22 1.88; H4 -3.08 1.02 3.44; H5 -2.29 2.02 2.20; N6 -2.19 -0.07 1.83; C7 -3.10 -1.19 2.00; H8 -2.59 -2.15 2.10; H9 -3.78 -1.06 2.86; H10 -4.19 -0.69 0.99; C11 0.87 0.27 4.86; H12 1.80 0.40 4.30; H13 1.04 -0.54 5.60; H14 0.67 1.20 5.44; N15 -0.25 -0.07 3.99; C16 -1.37 -0.47 4.81; H17 -1.77 0.38 5.41; H18 -2.19 -0.88 4.21; H19 -1.07 -1.25 5.54; C20 1.79 -2.11 2.74; H21 1.60 -2.12 3.83; H22 2.39 -1.22 2.47; H23 2.41 -2.99 2.48; N24 0.52 -2.12 2.00; C25 -0.30 -3.18 2.60; H26 -0.58 -2.92 3.64; H27 -1.23 -3.34 2.03; H28 0.25 -4.13 2.60; C29 1.92 2.33 2.64; H30 1.84 2.44 3.73; H31 2.59 1.49 2.39; H32 2.41 3.25 2.26; N33 0.59 2.16 2.03; C34 -0.24 3.23 2.62; H35 -0.48 3.00 3.68; H36 -1.18 3.38 2.07; H37 0.31 4.19 2.59; Mo(s) -1.53 0.00 -0.23; Mo(s) 0.62 -2.05 -0.16; Mo(s) 0.59 2.04 -0.15; Mo(s) -3.74 -2.00 -0.19; Mo(s) -5.78 0.00 -0.30"}}, "notes": ["Whatever has over nine atoms other than H is in a wider cell than the rest. Each energy is taken against its own cell's clean slab."], "doubts": ["Some of these results are doubtful; see the notes after them."], "notes_on_the_results": {"doubts": ["Mo(N(CH3)2)4* has a moment in r²SCAN+rVV10 that differs from rev-vdW-DF2's by over 2 μB, so that energy may include the slab's own magnetism.", "The top has a moment in r²SCAN+rVV10 that differs from rev-vdW-DF2's by over 2 μB, so that energy may include the slab's own magnetism."]}, "run_times": ["a search for a fragment's poses with the learned potential PET-MAD (199 atoms): 6,003 s on 16 vCPUs (Intel Xeon).", "a search for a step's saddles with the learned potential PET-MAD (199 atoms): 1,823 s on 16 vCPUs (Intel Xeon).", "a run of our DFT code that needed more memory (199 atoms): 6,422 s on 16 vCPUs (AMD EPYC).", "rev-vdW-DF2 search for a saddle and its ends in our DFT code, with the learned potential PET-MAD choosing the steps (199 atoms): 7,843 s on 32 vCPUs (AMD EPYC).", "rev-vdW-DF2 relaxation of a slab in our DFT code (162 atoms): 446 s on 16 vCPUs (Intel Xeon).", "rev-vdW-DF2 single point on a slab in our DFT code, with a search for lower electronic states, 3 runs (162 to 199 atoms): 199 to 976 s each on 16 vCPUs (AMD EPYC, Intel Xeon).", "r²SCAN+rVV10 single point on a slab in our DFT code, with a search for lower electronic states, 2 runs (162 to 199 atoms): 519 to 1,887 s each on 16 vCPUs (AMD EPYC, Intel Xeon).", "optB88-vdW single point on a slab in our DFT code, with a search for lower electronic states, 2 runs (162 to 199 atoms): 121 to 685 s each on 16 vCPUs (AMD EPYC).", "RPBE single point on a slab in our DFT code, with a search for lower electronic states, 2 runs (162 to 199 atoms): 101 to 4,827 s each on 16 vCPUs (Intel Xeon).", "searches for saddles and their ends with a learned potential, and not DFT (199 atoms): 30 s on one shared H100.", "rev-vdW-DF2 search for a saddle and its ends in our DFT code, with the learned potential PET-MAD choosing the steps (199 atoms): 8,586 s on 16 vCPUs (Intel Xeon).", "rev-vdW-DF2 force constants of an adsorbate by finite differences in our DFT code, 7 runs (199 atoms): 2,707 to 5,690 s each on 16 vCPUs (AMD EPYC, Intel Xeon)."]}